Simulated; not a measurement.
{"formula": "AgCuGeSe3", "space_group": "Cc", "property": "surface energy and work function", "of": {"face": "(1 1 0)", "terminations": ["Se, with Cu at 0.22 Å beneath it as cut", "Cu, with Se at 0.42 Å beneath it as cut"]}, "method": {"name": "r²SCAN on a slab", "program": "dft", "known_error": "In our r²SCAN tests, work functions were 0.2 eV too low on average and up to 0.7 (37 faces of 16 crystals), and five elements' mean surface energies within 21% of measurement; compounds' are untested."}, "notes": ["The surface stress is rough: in our test on one face of a metal, it went from 0.8 to 1.9 N/m with the mesh and the thickness.", "The cut breaks 6.1 Cu–Se (2.39 to 2.45 Å) and 4.1 Ag–Se (2.62 to 2.65 Å) bonds per nm², for the two new faces together.", "The slab's two sides differ, so its energy and stress are their means, and any pair of numbers is in the order of the terminations.", "The slab is bare and stoichiometric. A learned potential (PET-OMat) chose its cut and starting positions, from which r²SCAN relaxed it, with its middle held. A reconstruction may have been missed, and no other thickness was tried.", "The remaining notes are on the crystal's structure and ground state.", "r²SCAN puts Cu's and Ag's filled d levels too high, so such a compound's gap is typically 0.6 to 1.1 eV too narrow, and can close."], "caution": "Some of these results are doubtful; see the notes after them.", "structure": {"cell": {"a": 7.029, "b": 12.172, "c": 7.079, "beta": 111.36}, "sites": [["Ag", "4a", 0, 0.2505, 0], ["Cu", "4a", -0.0023, 0.0849, 0.4864], ["Ge", "4a", 0.0222, 0.417, 0.5151], ["Se", "4a", 0.3703, 0.0724, 0.6349], ["Se", "4a", 0.3823, 0.4305, 0.6252], ["Se", "4a", 0.4028, 0.2474, 0.103]], "relaxed_in": "r²SCAN", "starting_structure": "a calculated one from the Materials Project", "slab": {"atoms": 24, "thickness_A": 11.5, "surface_cell": {"a": 7.03, "b": 7.08, "gamma": 100.5}}}, "values": {"mean_surface_energy_J_per_m2": 0.34, "work_function_eV": [5.23, 4.18], "mean_tensile_surface_stress_averaged_over_directions_N_per_m": -0.1, "outer_atoms_move_out_from_slab_middle_A": [{"Se": 0.0}, {"Cu": -0.98}]}, "ground_state": {"method": "r²SCAN", "program": "dft", "energy_above_hull_meV_per_atom": 20, "magnetic_order": "none"}, "notes_on_the_results": {"notes": ["Relaxing moves Cu atoms by up to 1.1 Å, so the values are of a face that has rearranged, and may no longer end as it was cut.", "The slab has a gap of 0.15 eV, at whose middle the Fermi level is taken.", "The atoms of so soft a crystal can stay where the learned potential left them, with forces under the limit, so the outer atoms' moves are unsure.", "Another cut of this face gives 0.31 J/m², as the mean of its two sides."]}, "run_times": {"this_property": ["The learned potential PET-OMat, first guess at the structure, which DFT may not use (12 atoms): 11 s on 4 vCPUs (Intel Xeon).", "The learned potential PET-OMat, screening and relaxations of candidate slabs, 3 runs (at most 128 atoms): from 64 s (1 face) to 6.4 min (14 faces) on 16 vCPUs (AMD EPYC), summing to 8.6 min.", "r²SCAN relaxation in a fixed cell, 5 runs (cell with vacuum): from 67 s (24 atoms, 36 k-points, 5 steps) to 3.8 min (48 atoms, 18 k-points, 7 steps) on 16 vCPUs (AMD EPYC), summing to 9.8 min.", "r²SCAN single point, 8 runs: from 69 s (24 atoms, 64 k-points, cell with vacuum) to 2.7 min (24 atoms, 384 k-points) on 16 vCPUs (AMD EPYC), summing to 13 min.", "r²SCAN single point (12 atoms, 640 k-points): 3.8 min on 4 vCPUs (Intel Xeon Platinum 8488C).", "r²SCAN single point with band energies, 4 runs (cell with vacuum): from 76 s (24 atoms, 64 k-points, bands at 20 k-points) to 3.1 min (48 atoms, 32 k-points, bands at 17 k-points) on 16 vCPUs (AMD EPYC), summing to 7.5 min.", "Together these used 11 vCPU-hours.", "These runs were for 5 cuts of its faces together."]}}